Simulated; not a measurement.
{"formula": "BaSc2Sb2", "space_group": "I4/mmm", "property": "magnetic ground state among collinear orders", "method": {"name": "r²SCAN+rVV10", "program": "dft", "known_error": "On metals with no moment on V to Ni or in an f shell in our tests, it told rightly whether a magnet has a net moment or is an antiferromagnet in 4 of 7, gave moments to 7 of 18 that have no magnetic order, and made weak magnets' moments several times too large. Its competing phases and elements may have used any of our builds. Put on one zero, their energies agreed within 0.13 meV per atom in nine of ten, but about one magnetic run in fifty ended in another state."}, "notes": ["The moments are spins alone, and a site's is that within a sphere whose radius is about 0.4 of its atom's shortest bond.", "The values with spin–orbit coupling rest on a further run, with no atom moved and the spins started along c. All the others leave it out.", "The polarisation is averaged over about 0.1 eV.", "r²SCAN+rVV10 can give a metal moments that are too large, or that the real one lacks, and can choose the wrong order."], "caution": "Some of these results are doubtful; see the notes after them.", "structure": {"cell": {"a": 4.631, "c": 14.446}, "sites": [["Ba", "2a", 0, 0, 0], ["Sc", "4d", 0, 0.5, 0.25], ["Sb", "4e", 0, 0, 0.3726]], "relaxed_in": "r²SCAN+rVV10", "starting_structure": "a calculated one from the Alexandria database"}, "values": {"magnetic_order": "ferromagnetic", "kind_of_order_is_decided_in_this_method": false, "net_moment_μB_per_formula_unit": 1.79, "magnetisation_T": 0.13, "site_moments_μB": {"Ba": 0.06, "Sc": 0.51, "Sb": -0.05}, "spin_polarisation_at_fermi_level_percent": 47, "with_spin_orbit": {"sizes_of_spin_moments_μB": {"Sc": 0.5}, "net_spin_moment_μB_per_formula_unit": 1.75}, "without_it_on_the_same_k_points": {"sizes_of_spin_moments_μB": {"Sc": 0.5}, "net_spin_moment_μB_per_formula_unit": 1.75}, "list_of_orders": [{"order": "parallel spins", "energy_meV_per_magnetic_atom": 0}, {"order": "spins opposed in none of the Sc–Sc pairs at 3.27 Å and all at 7.22 Å", "energy_meV_per_magnetic_atom": 4.3}, {"order": "spins opposed in 1/4 of the Sc–Sc pairs at 3.27 Å and none at 7.22 Å (0.4 μB on Sc)", "energy_meV_per_magnetic_atom": 34}, {"order": "spins opposed in half of the Sc–Sc pairs at 3.27 Å and half at 7.22 Å (0.3 μB on Sc)", "energy_meV_per_magnetic_atom": 44}]}, "ground_state": {"method": "r²SCAN+rVV10", "program": "dft", "energy_above_hull_meV_per_atom": 67}, "notes_on_the_results": {"notes": ["By their coarse meshes of k-points, the list's energies can be several meV off.", "The magnetic order is undecided, since the lowest states are too close to rank with confidence. One of them has opposed spins and no net moment, and the values are for another.", "This is the lowest state found from ten collinear starts. The list's distances and energies, per Sc, are from rougher runs with fewer k-points, on the structure relaxed from parallel spins. With the full k-points, and relaxed only where that promised a gain, the best other state lies 2.9 meV per Sc higher. The list leaves out further states, from +45 up."]}}